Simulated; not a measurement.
{"what": "Modifying a surface, as before an etch: H replaced by F, on diamond(100)-(2×1), with one H on each dimer atom", "coverage": "12 exchanges in the cell, which is 11.9 per nm², or 3/4 for each (1×1) cell of the unreconstructed face", "series": "The coverage changes, through 1, 4, 8, 12 and 16 in the cell.", "method": "Plane-wave PAW DFT in our DFT code, with a smooth cutoff centred on 570 eV, a Γ-centred 3×3 mesh, a dipole correction, and Gaussian smearing of 0.02 eV, extrapolated to zero. Slabs and gases were relaxed in r²SCAN+rVV10. RPBE, rev-vdW-DF2 and HSE06 are single points on the r²SCAN+rVV10 structures and lattice, and of those only rev-vdW-DF2 has dispersion. The cell keeps the untreated lattice, so a modified layer can be strained. Energies have no zero-point, thermal or spin–orbit terms, and none is a barrier. Each slab's energy had a search for lower electronic states, spin-polarised ones included (a lighter one in HSE06). Each gas is the lowest of a few shapes, in each functional's own lowest spin, which needn't be the measured ground state.", "starting_surface": "C₁₂₈H₃₂, over 101.2 Å². The slab was cut from the bulk crystal, with 8 atomic layers and a back of H-ended dimers. The lowest 3 layers and their H are held.", "search": "Basin hopping with short anneals, on the learned potentials PET-MAD-XS and PET-MAD-S (1.6), which have no spin, tried 14,845 structures, with the added atoms on the surface, in its bonds and beneath it. The lowest structures at a lower coverage (repeated at other sites) and with other added elements were also tried here, first on a learned potential. The surface's own atoms could move, but none was added or lost beyond the exchange, which fixes only the net composition. A structure didn't count if a molecule had come off (but for a hydride that hydrogen bonds hold), if two like added atoms had bonded, if one lay among the held atoms, or if it stood over 6 Å above the starting top. DFT calculated 16 of them and relaxed 16, with PET-MAD-S choosing the optimiser's steps. The lowest in this cell needn't be the real surface's form, nor one that it can reach.", "known_errors": "This kind's check against measurements passed for structures, and missed for energies and levels. In r²SCAN+rVV10, 25 bond lengths of adatoms on metals, Si and Ge were off by a mean 1.3% (0.03 Å), and the commonest site was right in all 30 layers, though for I on Ni(100) the lowest structure was a rebuilt one, and not the measured overlayer. It overbound H, O, Cl and I on metals by a mean 12% of the bond to the free atom (0.41 eV in 14 cases, against a mark of 8%), and by 28% in the four with a halogen. On those 14, rev-vdW-DF2 erred by 12% and RPBE by 5%. They take the lowest calculated coverage, which can be below the measured one. In r²SCAN+rVV10, eight changes of a work function, ionisation energy or electron affinity were off by a mean 38% (0.51 eV, against a mark of 25%), and 11 of 12 measured signs were right. The largest error was 87% (2.6 eV), for O on diamond, where the search found a rebuilt layer that the real surface needn't have. No binding energy was checked on a semiconductor. Against nine measured enthalpies of reactions among main-group gases, the bare electronic energies were off by a mean 2% (0.16 eV) in r²SCAN+rVV10, 8% in RPBE, 5% in rev-vdW-DF2 and 2% in HSE06. Against four of tungsten's fluorides, which also lack spin–orbit coupling, r²SCAN+rVV10 overbound by a mean 7% (0.9 eV). Removal energies haven't been checked against measurements, and aren't etch rates. They can jump by several eV between coverages, with how well the hole heals. Of about 1,600 whose remaining atoms another calculation also reached, a fifth were over 10% lower with the rest in its lowest known form. RPBE's removal energies can be far below the others'. In one test each on Si, TiN and HfO₂, relaxing the slabs in RPBE at its own volume raised them by 1, 5 and 19% (up to 0.65 eV), which closed under a fifth of that difference. A second search, twice as hard and from another seed, ended over 0.05 eV a cell above or below the first in 3 of 78 plain overlayers, and in 33 of 76 rebuilt layers. Those 33 differed by a median 3% of the mean reaction energy (0.04 eV), and four by over 10%. On the same structures and one k-point, VASP differed from our DFT code by a mean 0.7% in both 173 reaction energies (0.01 eV) and 100 removal energies (0.03 eV).", "lowest_structure_in_r²SCAN+rVV10": "The added atoms lie on the surface, and break none of its back bonds.", "reaction_energies_eV (negative is downhill)": [{"reaction": "H(surface) + HF(g) → F(surface) + H₂(g)", "mean_from_the_starting_surface": {"r²SCAN+rVV10": 0.89, "RPBE": 1.11, "rev-vdW-DF2": 0.89, "HSE06": 1.1}, "methods_on_its_sign": "they agree", "mean_from_8_to_12_in_the_cell": {"r²SCAN+rVV10": 1.23, "RPBE": 1.5, "rev-vdW-DF2": 1.25, "HSE06": 1.46}}, {"reaction": "H(surface) + 1/2 F₂(g) → F(surface) + 1/2 H₂(g)", "mean_from_the_starting_surface": {"r²SCAN+rVV10": -1.92, "RPBE": -1.59, "rev-vdW-DF2": -1.82, "HSE06": -1.8}, "methods_on_its_sign": "they agree"}], "taking_off_an_atom": {"about": "The energy to take one atom of the surface into the gas, alone or with ligands from within 5 Å. PET-MAD-S ranked up to 12 unlike atoms that have enough within that reach, mostly with only their own and the nearest others, and DFT relaxed what the easiest of those left behind. That had no further search, so each value is an upper bound on its reaction's energy in this cell. A lone atom was taken from a modified site. Bonds and moves are net changes, since a like atom can drop into the hole. Only these products were tried.", "from_this_surface": [{"leaves_as": "CF(g)", "its_unpaired_electrons_in_r²SCAN+rVV10": 1, "energy_eV": {"r²SCAN+rVV10": 8.79, "RPBE": 7.68, "rev-vdW-DF2": 8.66, "HSE06": 9.02}, "methods_on_the_sign": "they agree", "bonds_cut": {"C–C": 3}, "its_ligands": "It had 1 of its 1 ligand already.", "atoms_tried": 7, "largest_move_of_the_rest_Å": 0.69}, {"leaves_as": "CF₂(g)", "its_unpaired_electrons_in_r²SCAN+rVV10": 0, "energy_eV": {"r²SCAN+rVV10": 7.93, "RPBE": 6.66, "rev-vdW-DF2": 7.83, "HSE06": 7.96}, "methods_on_the_sign": "they agree", "bonds_cut": {"C–C": 3, "C–H": 1, "C–F": 2}, "net_bonds_gained_by_the_rest": {"C–H": 1}, "its_ligands": "It had none of its 2 ligands, and took 2 from other atoms.", "atoms_tried": 8, "largest_move_of_the_rest_Å": 2.43}, {"leaves_as": "CF₄(g)", "its_unpaired_electrons_in_r²SCAN+rVV10": 0, "energy_eV": {"r²SCAN+rVV10": 7.24, "RPBE": 5.78, "rev-vdW-DF2": 7.23, "HSE06": 7.06}, "methods_on_the_sign": "they agree", "bonds_cut": {"C–C": 3, "C–F": 3}, "its_ligands": "It had 1 of its 4 ligands, and took 3 from other atoms.", "atoms_tried": 8, "largest_move_of_the_rest_Å": 0.37}], "from_the_starting_surface": [{"leaves_as": "CH(g)", "its_unpaired_electrons_in_r²SCAN+rVV10": 1, "energy_eV": {"r²SCAN+rVV10": 10.74, "RPBE": 10.02, "rev-vdW-DF2": 10.79, "HSE06": 11.13}, "methods_on_the_sign": "they agree", "bonds_cut": {"C–C": 3}, "its_ligands": "It had 1 of its 1 ligand already.", "atoms_tried": 3, "largest_move_of_the_rest_Å": 0.38}]}, "the_modified_layer": {"about": "All in r²SCAN+rVV10, as means over each group. For the surface's own atoms, two numbers are the values before and after the modification. Bonds are judged by distance. A back bond joins two of the starting surface's atoms, other than H and terminal groups, and counts as broken once it's 25% longer or another atom has gone into it. ICOHP (more negative for a stronger covalent bond, and not a bond energy) and the bond order ICOBI come from our DFT code's own, still provisional projection, and compare only between bonds of the same elements. Bader's charges are left out where their basins are in doubt. Löwdin's depend on the projection, and show only trends.", "added_atoms": [{"atoms": "12 F, bonded to 1 C", "height_over_those_Å": 1.27, "Bader_charge_e": -0.66, "Löwdin_charge_e": -0.25, "F–C": {"length_Å": 1.362, "ICOHP_eV": -12.52, "ICOBI": 0.9}}], "lowest_and_highest_added_atom_over_the_starting_top_Å": [0.22, 0.26], "mean_distance_to_the_nearest_like_added_atom_Å": {"F": 2.53}, "the_surface's_atoms": [{"atoms": "12 C, bonded to 1 F of the added atoms", "rise_Å": -0.01, "Bader_charge_e": [0.01, 0.62], "change_of_Löwdin_charge_e": 0.46, "back_bonds_an_atom": {"before": 3.0, "kept": 3.0}, "kept_back_bonds": {"to": "C", "length_Å": [1.566, 1.564], "ICOHP_eV": [-10.07, -10.24], "ICOBI": [0.961, 0.927]}}], "broken_back_bonds_in_the_cell": 0}, "levels_eV": {"about": "The edges are the highest filled and lowest empty levels on the mesh, from the vacuum over the top face. The whole slab's are often states of its untreated back, so the upper half's take only levels with a third or more of their weight above about the starting slab's middle, and can jump by 1 eV or more as a level crosses that share. They are a thin slab's, which may be surface states, and aren't the bulk's ionisation energy or electron affinity.", "edges": {"r²SCAN+rVV10": {"before": {"whole_slab": [-4.39, -0.44], "upper_half": [-4.39, -0.44]}, "after": {"whole_slab": [-7.57, -3.74], "upper_half": [-7.57, -2.31]}}, "HSE06": {"before": {"whole_slab": [-4.87, -0.55], "upper_half": [-4.87, -0.55]}, "after": {"whole_slab": [-8.25, -4.04], "upper_half": [-8.25, "none near the gap"]}}}, "rise_of_the_vacuum_level_over_the_held_atoms'_potential": {"r²SCAN+rVV10": 3.3, "RPBE": 3.16, "rev-vdW-DF2": 3.2, "HSE06": 3.49}}, "other_structures": {"others_that_r²SCAN+rVV10_relaxed_to_within_0.01_to_0.2_eV_a_cell": 5}, "structure": {"about": "Relaxed in r²SCAN+rVV10, in Cartesian Å, and without its 80 deepest atoms.", "cell": [[10.062, 0.0, 0.0], [0.0, 10.062, 0.0], [0.0, 0.0, 28.0]], "added": ["F 4.97 3.78 10.39", "F 4.97 8.81 10.39", "F 0.06 8.81 10.39", "F 0.06 3.78 10.39", "F 7.55 3.88 10.38", "F 7.55 8.91 10.38", "F 5.09 6.28 10.36", "F 10.00 1.25 10.36", "F 5.09 1.25 10.36", "F 10.00 6.28 10.36", "F 2.52 6.19 10.35", "F 2.52 1.16 10.35"], "others": ["H 2.52 3.72 10.15", "H 2.52 8.75 10.15", "H 7.55 6.35 10.12", "H 7.55 1.32 10.12", "C 2.52 3.34 9.13", "C 2.52 8.37 9.13", "C 7.55 3.34 9.12", "C 7.55 8.37 9.12", "C 7.55 6.76 9.11", "C 7.55 1.72 9.11", "C 5.02 3.34 9.11", "C 0.01 3.34 9.11", "C 5.02 8.37 9.11", "C 0.01 8.37 9.11", "C 2.52 6.76 9.10", "C 2.52 1.73 9.10", "C 5.04 6.75 9.09", "C 5.04 1.72 9.09", "C 10.05 1.72 9.09", "C 10.05 6.75 9.09", "C 6.29 3.72 8.32", "C 6.29 8.75 8.32", "C 8.80 3.72 8.32", "C 8.80 8.75 8.32", "C 3.77 3.71 8.31", "C 1.26 8.74 8.31", "C 1.26 3.71 8.31", "C 3.77 8.74 8.31", "C 3.77 6.39 8.29", "C 1.26 6.39 8.29", "C 1.26 1.36 8.29", "C 3.77 1.36 8.29", "C 6.30 6.40 8.29", "C 6.30 1.37 8.29", "C 8.80 6.40 8.29", "C 8.80 1.37 8.29", "C 3.77 5.03 7.49", "C 6.29 5.04 7.49", "C 1.26 5.03 7.49", "C 3.77 0.00 7.49", "C 8.80 5.04 7.49", "C 1.26 0.00 7.49", "C 6.29 0.01 7.49", "C 8.80 0.01 7.49", "C 6.29 7.59 7.31", "C 6.29 2.56 7.31", "C 3.77 7.59 7.31", "C 3.77 2.55 7.31", "C 8.81 7.59 7.31", "C 8.81 2.56 7.31", "C 1.26 7.59 7.31", "C 1.26 2.55 7.31", "C 5.03 5.04 6.57", "C 5.03 0.01 6.57", "C 0.00 5.04 6.57", "C 0.00 0.01 6.57", "C 7.55 5.04 6.57", "C 2.52 5.04 6.57", "C 7.55 0.01 6.57", "C 2.52 0.01 6.57", "C 2.52 7.58 6.46", "C 2.52 2.55 6.46", "C 7.55 7.59 6.46", "C 7.55 2.56 6.46", "C 5.03 7.59 6.46", "C 5.03 2.56 6.46", "C 0.00 7.59 6.46", "C 0.00 2.56 6.46"]}, "run_times": ["r²SCAN+rVV10 relaxation of the starting surface in our DFT code, with other functionals' single points (160 atoms): 915 s on 16 vCPUs (Intel Xeon).", "r²SCAN+rVV10 relaxations of a gas in our DFT code, with other functionals' single points, 7 runs (2 to 5 atoms): 29 to 1,851 s each on 8 vCPUs (AMD EPYC).", "relaxations with the treatment undone, on the learned potential PET-MAD-S (1.6): 195 s on 16 vCPUs (Intel Xeon).", "r²SCAN+rVV10 relaxations of the surfaces that products leave behind, in our DFT code, with other functionals' single points, 2 runs (158 atoms): 6,052 to 7,653 s each on 16 vCPUs (AMD EPYC, Intel Xeon).", "HSE06 single points in our DFT code, from r²SCAN+rVV10's states, 2 runs (155 to 158 atoms): 101 to 146 s each on one H100.", "a look for atoms to remove, on the learned potential PET-MAD-S (1.6), 2 runs: 74 to 93 s each on 16 vCPUs (AMD EPYC 9755, Intel Xeon).", "basin hopping on the learned potentials PET-MAD-XS and PET-MAD-S (1.6), 2 runs (160 atoms): 8,381 to 8,725 s each on 16 vCPUs (AMD EPYC).", "r²SCAN+rVV10 relaxations of a coverage's candidates in our DFT code, with other functionals' single points (160 atoms): 4,438 s on 16 vCPUs (Intel Xeon).", "relaxations with a learned potential, and not DFT, 5 runs (160 atoms): 1 to 3 s each on one shared H100."]}